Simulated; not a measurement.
{"formula": "Mg3Cd", "space_group": "P6_3/mmc", "property": "sound speeds, the Debye temperature, and rough estimates of the thermal conductivity", "method": {"name": "Christoffel's equation for sound, starting from the crystal as relaxed in revTPSS", "program": "VASP 6.6.1", "run_in": "revTPSS", "by_quantity": ["Debye temperature, longitudinal speed of sound, transverse speed of sound: revTPSS, from the elastic constants"], "in_general": "The elastic constants, from strained cells in the ground state's own method, give the speeds and the Debye temperature. Cahill's model gives the conductivity of a glass, and Slack's formula a rough one for the crystal, with no scattering calculated and the anharmonicity guessed from Poisson's ratio. In our test on 51 measured crystals, with r²SCAN's elastic constants, Slack's was typically off by a factor of 2.6, either way. The ground state's own program gives the stresses. Our own scripts fit the elastic constants to them, and apply the published formulas."}, "values": {"longitudinal_sound_speed_of_a_polycrystal_in_km/s": 4.57, "shear_sound_speed_of_a_polycrystal_in_km/s": 2.55, "Debye_mean_of_the_sound_speeds_in_km/s": 2.83, "highest_sound_speed_in_any_direction_in_km/s": 4.61, "lowest_sound_speed_in_any_direction_in_km/s": 2.39, "acoustic_impedance_of_a_polycrystal_in_MRayl": 16.5, "Debye_temperature_from_the_elastic_constants_in_K": 304, "least_lattice_thermal_conductivity_at_300_K_by_Cahill's_model_in_W/(m_K)": 0.65, "lattice_thermal_conductivity_at_300_K_by_Slack's_formula_in_W/(m_K)": null}, "structure": {"cell": {"a": 6.246, "c": 5.05}, "sites": [["Mg", "6h", 0.8317, 0.6634, 0.25], ["Cd", "2c", "1/3", "2/3", 0.25]], "relaxed_in": "revTPSS", "starting_structure": "a calculated one from the Materials Project"}, "notes_on_the_results": {"notes": ["Sound, from the elastic constants by VASP's revTPSS: in a polycrystal 4.57 km/s lengthwise and 2.55 in shear, from a bulk modulus of 44.3 GPa, a shear modulus of 23.4 GPa and a density of 3.61 g/cm³. Its acoustic impedance is 16.5 MRayl.", "The three waves' speeds in km/s are 4.57, 2.63 and 2.39 along a; 4.61, 2.63 and 2.63 along c. Over all directions they range from 2.39 to 4.61.", "Debye temperature: 304 K, from a mean speed of 2.83 km/s, which is over the single crystal's directions and weights the slowest waves most.", "Cahill's model gives 0.65 W/(m K) at 300 K for the conductivity that its lattice would have as a glass, which is roughly the least that it could have.", "In revTPSS it is a metal, whose electrons carry and scatter heat, so Slack's estimate is left out."]}, "run_times": {"this_calculation": ["The learned potential PET-OMat, finite-difference Hessian to precondition DFT's relaxation, 4 runs (8 atoms): 8 to 9 s each on 4 vCPUs (AMD EPYC), summing to 35 s.", "VASP, revTPSS relaxation in a fixed cell for the elastic constants, 2 runs (8 atoms, 1,694 k-points, 2 steps): 2.7 to 4.0 min each on 16 vCPUs (AMD EPYC).", "VASP, revTPSS relaxation in a fixed cell for the elastic constants, 2 runs (8 atoms, 1,694 k-points, 3 steps): 6.1 to 6.2 min each on 32 vCPUs (AMD EPYC).", "Together these used 8.4 vCPU-hours."]}}